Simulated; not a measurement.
{"formula": "V2O5", "space_group": "Pmmn", "property": "the gap in a hybrid made for molecules, with unscreened exchange at long range", "method": {"name": "a long-range corrected hybrid, starting from the crystal as relaxed in r²SCAN+rVV10", "program": "dft", "settings": {"hybrid": "CAM-B3LYP"}, "run_in": "CAM-B3LYP", "as_run": ["The DFT code calculated the crystal as relaxed in r²SCAN+rVV10, with no atom moved, in CAM-B3LYP, which has 19% exact exchange at short range and 65% at long range, with parameters fitted to molecules."], "in_general": "CAM-B3LYP (Yanai et al., 2004) and LC-ωPBE (Vydrov and Scuseria, 2006) lack a crystal's screening. Spin–orbit coupling and zero-point motion are left out. Allowing for those, in our tests CAM-B3LYP's gaps were 1 to 3 eV too wide in semiconductors and main-group oxides, and LC-ωPBE's 4 to 5, reaching 5 and 7 with partly filled d shells. CAM-B3LYP was within about 1 eV in alkali halides and alkaline-earth fluorides. The DFT code gives the levels and the moments. Our own scripts find the band edges, taking levels between the k-mesh's points from a like hybrid of shorter range."}, "notes": ["The DFT code calculated the crystal as relaxed in r²SCAN+rVV10, with no atom moved, in CAM-B3LYP, which has 19% exact exchange at short range and 65% at long range, with parameters fitted to molecules."], "values": {"band_gap_by_CAM-B3LYP_in_eV": 6.37}, "structure": {"origin_choice": 2, "cell": {"a": 3.535, "b": 11.564, "c": 4.222}, "sites": [["V", "4e", 0.25, 0.1018, 0.1118], ["O", "2a", 0.25, 0.25, 1.0064], ["O", "4e", 0.25, 0.1032, 0.4852], ["O", "4e", 0.25, 0.5687, 0.9962]], "relaxed_in": "r²SCAN+rVV10", "starting_structure": "a measured one from the Crystallography Open Database"}, "notes_on_the_results": {"notes": ["Band gap (CAM-B3LYP): 6.37 eV, indirect, from a point near k = (0.47, 0, 0.5) to Γ. The least direct gap is 6.79 eV, at the zone-boundary point k = (0, 0, 0.5). r²SCAN+rVV10's own gap is 2.05 eV, and its least direct gap is 2.37 eV. Here k is in the reciprocal axes of the conventional cell."]}, "run_times": {"this_calculation": ["CAM-B3LYP single point (14 atoms, 64 k-points): 36 s on 16 vCPUs (Intel Xeon).", "The DFT code, double-range-separated hybrid single point with band energies (14 atoms, 64 k-points, bands at 3 k-points): 1.9 min on 16 vCPUs (Intel Xeon).", "Together these used 40 vCPU-minutes."]}}